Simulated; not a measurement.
{"formula": "BaY2O4", "space_group": "Pnma", "property": "core-level shift in X-ray photoemission", "of": {"line": "Y 3d", "reference": "yttrium, in space group 194"}, "method": {"name": "r²SCAN without spin–orbit coupling, with a core electron taken out of one atom in a supercell of 84 atoms, and the valence electrons relaxed (ΔSCF). Our own script subtracts the reference crystal's result", "program": "VASP 6.6.1, with our DFT code and pydefect 0.10.1 for a charged supercell's images", "known_error": "In our tests on 16 lines of oxides with a gap, 11 shifts were 0.4 to 1.5 eV above the measured ones, by 1.1 on average, and the others, which were Ti's and those of the narrow-gap Bi₂O₂Se, were up to 0.8 below them."}, "notes": ["The hole leaves the supercell charged. The screening part includes a correction of +0.46 eV for its periodic images, with the electrons' permittivity of 4.0 to 4.1 that our DFT code gives in r²SCAN.", "Counted from the valence band's top, as the known error's measurements of such crystals are too, a shift tells as much of that top as of the atom's charge. Counted from the Fermi level, as most spectra are, the line would lie higher by up to that top's real distance from the conduction band. The top is r²SCAN's, whose error differs between kinds of state, so a small shift between two crystals with unlike tops may be the functional's.", "The sites of Y are numbered as the structure lists them, and a value without a site is the mean over its atoms.", "A positive shift is a higher binding energy than the reference's. The initial-state part is from the level's depth in the ground state, and the screening part is positive where the hole is screened less well than in the reference. Satellites, vibrations and surfaces are left out.", "The level's depth is from the crystal's own cell, and the screening part from two runs of the supercell with the same settings, with the hole and without. There the hole's atom is a species of its own, and the others may have softer PAW files.", "The reference was calculated at its measured structure.", "The remaining notes are on the crystal's structure and ground state.", "The gap in r²SCAN is typically 20 to 30% too narrow, by our tests."], "caution": "The crystal's structure or ground state is in some doubt; see the notes after the results.", "structure": {"cell": {"a": 10.412, "b": 3.455, "c": 12.127}, "sites": [["Ba", "4c", 0.2468, 0.25, 0.1491], ["Y", "4c", 0.0735, 0.25, 0.3889], ["Y", "4c", 0.078, 0.25, 0.8911], ["O", "4c", 0.0709, 0.25, 0.5742], ["O", "4c", 0.2906, 0.25, 0.8405], ["O", "4c", 0.384, 0.25, 0.5183], ["O", "4c", 0.4813, 0.25, 0.283]], "relaxed_in": "r²SCAN", "starting_structure": "a calculated one from the Materials Project"}, "values": {"binding_energy_from_the_valence_band_top_eV": 154.63, "binding_energy_shift_eV": -1.17, "initial_state_part_eV": -3.5, "screening_part_eV": 2.33, "binding_energy_from_the_valence_band_top_by_site_eV": {"Y1": 154.72, "Y2": 154.53}, "binding_energy_shift_by_site_eV": {"Y1": -1.08, "Y2": -1.27}, "initial_state_part_by_site_eV": {"Y1": -3.39, "Y2": -3.61}, "screening_part_by_site_eV": {"Y1": 2.31, "Y2": 2.34}, "counted_from": "the valence band's top", "reference_counted_from": "the Fermi level"}, "ground_state": {"method": "r²SCAN", "program": "our DFT code", "energy_above_hull_meV_per_atom": 0, "magnetic_order": "none"}, "notes_on_the_results": {"notes": ["The remaining notes are on the crystal's structure and ground state.", "Learned potentials relaxed some other structures of this formula and put them higher, and DFT didn't calculate them, so one may still be lower."]}, "run_times": {"this_property": ["Our DFT code, r²SCAN DFPT permittivity and Born charges with their ground state (28 atoms, 24 k-points, 24-point k-mesh for the density and further k-points of its own for the field's response): 86 s on 4 vCPUs (Intel Xeon 6975P-C).", "pydefect, image-charge correction: 2 s on 4 vCPUs (AMD EPYC).", "Its runs, timed or not, include those on its reference."]}}